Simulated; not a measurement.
{"formula": "Ba2Y2O5", "space_group": "C2/m", "property": "point defect", "of": {"defect": "O vacancy", "site": ["O", "2a", 0, 0, 0]}, "method": {"name": "DD-RSH-CAM supercell at one k-point, with the atoms held where r²SCAN left them after a search in PBEsol, and corrected for its size", "program": "VASP 6.6.1, with our DFT code for the band gap and the permittivities, and pydefect 0.10.1 for the correction", "known_error": "Seven anion vacancies' levels were 0.2 eV from measured ones on average."}, "notes": ["In our tests on nine oxides of Zn, Cd or main-group metals, DD-RSH-CAM's gap was always wider than the measured one, by 0.7 eV on average. So this gap may be too wide, and levels may lie nearer one edge or both than is given.", "The remaining notes are on the crystal's structure and ground state.", "The gap in r²SCAN is typically 20 to 30% too narrow, by our tests."], "caution": "Some of these results are doubtful; see the notes after them.", "structure": {"cell": {"a": 12.346, "b": 4.299, "c": 7.082, "beta": 123.71}, "sites": [["Ba", "4i", 0.3702, 0, 0.0214], ["Y", "4i", 0.1125, 0, 0.4132], ["O", "2a", 0, 0, 0], ["O", "4i", 0.1133, 0, 0.7265], ["O", "4i", 0.3442, 0, 0.6188]], "relaxed_in": "r²SCAN", "starting_structure": "a calculated one from the Alexandria database"}, "values": {"host_band_gap_eV": 5.71, "stable_charges": [2, 1, 0], "further_charges_may_be_stable": true, "transition_levels": [{"charges": "+2/+1", "above_valence_band_eV": 3.72, "below_conduction_band_eV": 1.99}, {"charges": "+1/0", "above_valence_band_eV": 4.73, "below_conduction_band_eV": 0.98}]}, "ground_state": {"method": "r²SCAN", "program": "our DFT code", "energy_above_hull_meV_per_atom": 56, "magnetic_order": "none"}, "notes_on_the_results": {"notes": ["Charges from +2 to 0 were calculated, in a supercell of 72 atoms whose images lie 11.1 Å apart. There, at one mean-value k-point, away from Γ, VASP relaxed seven defect structures with PBEsol, and then, with r²SCAN, the best at each charge that the defect held. A relaxation stops, often at its first step in the second functional, once it is predicted to gain under 4 meV more in the first or 8 meV in the second, and that gain is counted. One that runs out of steps may have up to 50 meV left. The size correction (after Kumagai and Oba) uses a static permittivity of 13.9 to 19.9 by axis. Of three sites it is on the one that is lowest at a charge of +2, by 0.28 and 0.86 eV in PBEsol. Its other charges were started only there, and on another site its levels may differ.", "VASP then ran DD-RSH-CAM on three of the defect's structures and on the perfect cell, with the atoms held. Those are the states that were stable in r²SCAN or might become so, and the hybrid hasn't tested any other charge. The valence-band top is the perfect cell's highest level, moved by r²SCAN's step from its k-point to the true top, and the gap of 5.7 eV is DD-RSH-CAM's by our DFT code. DD-RSH-CAM's share of exact exchange falls from 100% at short range to 26% at long range, which is the inverse of the crystal's electronic permittivity, and is half way between at 0.4 Å.", "As the Fermi level rises through the gap, the defect's charge goes from +2 to +1, then 0. (+2/+1) lies 3.72 eV above the valence-band top and 1.99 eV below the conduction-band bottom. (+1/0) lies 4.73 eV above the valence-band top and 0.98 eV below the conduction-band bottom. No negative state was found to be stable in the gap.", "Counting from the valence-band top, the study from r²SCAN's energies, in HSE06's gap of 4.3 eV, has (+2/+1) at 2.77 eV; (+1/0) at 3.78 eV. That puts (+2/+1) 1.58 eV and (+1/0) 0.57 eV below HSE06's conduction-band bottom.", "At a charge of +2, its 2 nearest Y (at first 2.45 Å away) move about 0.25 Å outwards, its 4 nearest Ba (at first 2.73 Å away) move about 0.15 Å outwards, and its 2 nearest O (at first 2.95 Å away) move about 0.2 Å inwards. At a charge of +1, with one unpaired electron and 78% of the atoms' spin on two Y and four Ba, its 2 nearest Y (at first 2.45 Å away) move about 0.15 Å outwards, its 4 nearest Ba (at first 2.73 Å away) move about 0.05 Å outwards, and its 2 nearest O (at first 2.95 Å away) move about 0.05 Å inwards. At a charge of 0, its 2 nearest Y (at first 2.45 Å away) move about 0.1 Å outwards, its 4 nearest Ba (at first 2.73 Å away) move by under 0.05 Å on average, and its 2 nearest O (at first 2.95 Å away) move by under 0.05 Å on average.", "No run was made at a negative charge, since the search stops where PBEsol shows no level of the defect's own for more electrons, so such a state isn't ruled out.", "The remaining notes are on the crystal's structure and ground state.", "Another structure of this formula, one built by analogy in space group Pbam, lies 5 meV per atom below the crystal."]}, "run_times": {"this_property": ["Our DFT code, r²SCAN DFPT permittivity and Born charges with their ground state (9 atoms, 72 k-points, further k-points of its own for the field's response): 11 s on 16 vCPUs (AMD EPYC).", "Our DFT code, RPA@r²SCAN dielectric matrix at one q-point with its ground state (9 atoms, 4 k-points, 652 empty bands, 150 eV screening cutoff): 9 s on 16 vCPUs (AMD EPYC).", "Our DFT code, DD-RSH-CAM single point (9 atoms, 36 k-points): 30 s on 16 vCPUs (AMD EPYC).", "Our DFT code, DD-RSH-CAM's screened stand-in single point with band energies (9 atoms, 36 k-points, bands at 3 k-points): 23 s on 16 vCPUs (AMD EPYC).", "Our DFT code, r²SCAN single point (9 atoms, 72 k-points): 7 s on 4 vCPUs (Intel Xeon Platinum 8488C).", "Our DFT code, HSE06 single point with band energies (9 atoms, 36 k-points, bands at 3 k-points): 29 s on 16 vCPUs (AMD EPYC).", "Our DFT code, r²SCAN single point with band energies (9 atoms, 135 k-points, bands at 4 k-points): 6 s on 4 vCPUs (AMD EPYC 9R45).", "Our DFT code, r²SCAN DFPT Γ-point phonons, permittivity and Born charges with their ground state (9 atoms, 72 k-points, further k-points of its own for the field's response): 19 s on 16 vCPUs (AMD EPYC).", "pydefect, finite-size charge corrections, 9 runs: 2 to 3 s each on 4 vCPUs, summing to 20 s.", "Its runs, timed or not, include those on the perfect crystal, and the semilocal search for the defect's structures."]}}